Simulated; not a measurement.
{"formula": "MgCuAg", "space_group": "P4/nmm", "property": "relaxed structure and formation energy", "method": {"name": "r²SCAN", "program": "dft", "known_error": "On alloys and other crystals with few anions or none in our tests, it missed measured formation enthalpies by 0.05 eV per atom and volumes by 1.5% on average. Its competing phases and elements may have used any of our builds. Put on one zero, their energies agreed within 0.13 meV per atom in nine of ten, but about one magnetic run in fifty ended in another state."}, "notes": ["A learned potential took the relaxation's first steps, and DFT finished it. No distortion of lower symmetry was looked for, except any that an order of spins or orbitals brings, so the crystal may be unstable against one.", "The hull is built from a list of measured and predicted phases of these elements, in the same method. Most of those were relaxed by a learned potential and then loosely by DFT, which in a few left the potential's cell as it was.", "In our tests the cohesive energies of 22 transition metals missed by 0.4 eV per atom on average, and a compound carries its elements' errors in proportion.", "The states at the Fermi level are averaged over about 0.1 eV.", "The formation energy is relative to hcp Mg, fcc Cu and fcc Ag.", "Our list of phases has no other structure of this formula, so none was compared."], "values": {"formation_energy_eV_per_atom": -0.076, "energy_above_hull_meV_per_atom": 66, "cohesive_energy_eV_per_atom": 2.9, "band_gap_eV": 0.0, "states_at_fermi_level_per_eV_per_atom": 0.29, "unenhanced_sommerfeld_coefficient_mJ_per_K2_per_mol_of_atoms": 0.68, "density_g_per_cm3": 6.85, "volume_Å3_per_atom": 15.81, "magnetic_order": "none", "dimensions_of_bonding": 3, "is_polar": false, "nearest_neighbours_Å": {"Cu–Cu": 2.48, "Mg–Cu": 2.71, "Mg–Ag": 2.85}, "neighbours": {"Mg": "5 Cu (4 at 2.71 and 1 at 2.77 Å), 4 Ag at 2.85 Å and 4 Mg at 3.10 Å", "Cu": "4 Cu at 2.48 Å and 5 Mg (4 at 2.71 and 1 at 2.77 Å)", "Ag": "4 Mg at 2.85 Å and 8 Ag (4 at 2.88 and 4 at 3.10 Å)"}, "shortest_distances_of_other_pairs_Å": {"Cu–Ag": 3.43}, "lowest_mixture_of_other_formulas": [{"formula": "MgCu2", "space_group": "Fd-3m", "share_of_atoms": 0.5, "formation_energy_eV_per_atom": -0.126, "structure_is_from": "the Materials Project"}, {"formula": "MgAg3", "space_group": "Cmcm", "share_of_atoms": 0.333, "formation_energy_eV_per_atom": -0.13, "structure_is_by_analogy": true}, {"formula": "MgAg", "space_group": "Pm-3m", "share_of_atoms": 0.167, "formation_energy_eV_per_atom": -0.211, "structure_is_from": "the Materials Project"}], "energy_above_that_mixture_meV_per_atom": 66}, "structure": {"origin_choice": 2, "cell": {"a": 3.096, "c": 9.893}, "sites": [["Mg", "2c", 0.25, 0.25, 0.2209], ["Cu", "2c", 0.25, 0.25, 0.9413], ["Ag", "2c", 0.25, 0.25, 0.5946]], "relaxed_in": "r²SCAN", "before_relaxation": {"source": "a calculated one from the Alexandria database", "space_group": "P4/nmm", "origin_choice": 2, "cell": {"a": 3.216, "c": 9.453}, "sites": [["Mg", "2c", 0.25, 0.25, 0.2246], ["Cu", "2c", 0.25, 0.25, 0.9374], ["Ag", "2c", 0.25, 0.25, 0.596]]}}, "notes_on_the_results": {"notes": ["No lower state came from starting with parallel spins."]}, "run_times": {"relaxation_and_ground_state": ["The learned potential PET-MAD, first guess at the structure, which DFT may not use (6 atoms): 12 s on 4 vCPUs (Intel Xeon).", "r²SCAN single point, 5 runs (6 atoms): from 3 s (324 k-points, light settings) to 6 s (968 k-points) on 4 vCPUs (AMD EPYC), summing to 23 s.", "r²SCAN relaxation (6 atoms, 392 k-points, 4 steps): 13 s on 4 vCPUs (Intel Xeon).", "r²SCAN relaxation (6 atoms, 968 k-points, 5 steps): 8 s on 16 vCPUs (AMD EPYC).", "r²SCAN single point with band energies (6 atoms, 486 k-points, bands at 234 k-points): 9 s on 4 vCPUs (AMD EPYC).", "Together these used 5.9 vCPU-minutes."]}}